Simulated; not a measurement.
{"formula": "TlScSeS", "space_group": "R3m", "property": "Bader charges", "method": {"name": "r²SCAN+rVV10, with Bader's analysis of the density", "program": "our DFT code", "known_error": "In our tests on over 100 crystals, our DFT code's and VASP's mean charges of an element differed by 0.01 e in the median, and by about 0.3 e at most, in perchlorates, where our DFT code's match a calculation with all the electrons."}, "notes": ["A Bader charge is not an oxidation state: in a salt it's usually smaller, and in an alloy it also counts how the atoms share the space.", "Our own script averages the atoms' charges, and gives any maximum of the density on a bond between two like atoms of a non-metal or metalloid to those atoms.", "The values leave out spin–orbit coupling.", "The remaining notes are on the crystal's structure and ground state.", "Without spin–orbit coupling, a narrow gap in r²SCAN+rVV10 of a compound of Sb, Te, Hg or Tl can be too wide as well as too narrow."], "structure": {"cell": {"a": 3.833, "c": 22.948}, "sites": [["Tl", "3a", 0, 0, 0], ["Sc", "3a", 0, 0, 0.1646], ["Se", "3a", 0, 0, 0.5665], ["S", "3a", 0, 0, 0.7721]], "relaxed_in": "r²SCAN+rVV10", "starting_structure": "a calculated one from the Alexandria database"}, "values": {"mean_charges_e": {"Tl": 0.58, "Sc": 1.84, "Se": -1.16, "S": -1.26}, "mean_basin_volumes_Å3": {"Tl": 28.5, "Sc": 10.4, "Se": 30.0, "S": 28.4}}, "ground_state": {"method": "r²SCAN+rVV10", "program": "our DFT code", "energy_above_hull_meV_per_atom": 20, "magnetic_order": "none"}, "run_times": {"this_property": ["Our DFT code, r²SCAN+rVV10 single point with Bader charges (4 atoms, 400 k-points): 11 s on 4 vCPUs (Intel Xeon)."]}}